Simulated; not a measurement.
{"formula": "Ca2Ni2Rh", "space_group": "Immm", "property": "plasma frequency and Fermi velocity", "method": {"name": "r²SCAN", "program": "The DFT code and BoltzTraP2 26.3.1", "known_error": "In our tests on 28 metals, its plasma frequencies missed the measured ones by 13% in the median and were mostly too high, most of all in the magnets Fe and FeSn, at 1.7 and 2.6 times the measured."}, "notes": ["BoltzTraP2 interpolated the bands from 908 irreducible k-points. The sums over the Fermi surface are at 300 K, without spin–orbit coupling. The plasma frequency is Drude's, unscreened. All electrons are taken to have one mean free path λ, which isn't calculated. Correlations that make electrons heavier are left out."], "values": {"plasma_frequency_eV": 3.45, "rms_fermi_velocity_1e5_m_per_s": 4.58, "resistivity_times_mean_free_path_1e-16_ohm_m2": 21.0, "lowest_plasma_frequency_eV": 1.61, "highest_plasma_frequency_eV": 4.3, "resistivity_times_mean_free_path_along_best_axis_1e-16_ohm_m2": 14.6, "resistivity_times_mean_free_path_along_worst_axis_1e-16_ohm_m2": 82.9}, "structure": {"cell": {"a": 4.298, "b": 4.857, "c": 8.779}, "sites": [["Ca", "4i", 0, 0, 0.3034], ["Ni", "4g", 0, 0.2515, 0], ["Rh", "2b", 0, 0.5, 0.5]], "relaxed_in": "r²SCAN", "starting_structure": "a calculated one from the Alexandria database"}, "ground_state": {"method": "r²SCAN", "program": "dft", "energy_above_hull_meV_per_atom": 29, "magnetic_order": "none"}, "notes_on_the_results": {"notes": ["The plasma frequency is 4.30 eV along a, 3.82 along b and 1.61 along c, with a root mean square of 3.45. On their own k-mesh, these sums have 0.40 states per eV and atom at the Fermi level.", "The resistivity times λ is 14.6 × 10⁻¹⁶ Ω m² along a, 16.0 along b and 82.9 along c, with a harmonic mean of 21.0."]}, "run_times": {"this_property": ["r²SCAN single point with band energies, 4 runs (5 atoms, 576 k-points): from 13 s (bands at 130 k-points) to 28 s (bands at 369 k-points) on 4 vCPUs (AMD EPYC), summing to 88 s.", "r²SCAN single point with band energies (5 atoms, 576 k-points, bands at 908 k-points): 13 s on 16 vCPUs (AMD EPYC).", "BoltzTraP2, band interpolation and Boltzmann transport, 3 runs (5 atoms, 5 bands): from 6 s (130 irreducible k-points) to 11 s (908 irreducible k-points) on 4 vCPUs (AMD EPYC), summing to 23 s.", "Together these used 11 vCPU-minutes."]}}